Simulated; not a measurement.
{"material": "TiGa", "space_group": "P4/mmm (123)", "method": "Plane-wave PAW DFT in our DFT code, on a perfect, fully ordered crystal, which may really be disordered, or stable only at another pressure or temperature. The main method, r²SCAN, relaxed it at 0 K within its space group, and searched its primitive cell for a lower electronic or magnetic state. Its Fermi surface is in r²SCAN, PBEsol, LAK (the meta-GGA of Lebeda, Aschebrock and Kümmel), HSE06 and r²SCAN with spin–orbit coupling, all from that structure and any moments, with no further search. Spin–orbit coupling is left out unless it's named. The interpolated bands were cut into sheets at a row of energies, for a thermal mean at 295 K, and Chambers's formula was summed over the electrons' semiclassical orbits on them, without magnetic breakdown. Except in any section on phonons, the scattering isn't calculated. Every state is assumed to have either the same mean free path λ or the same relaxation time, whose size then cancels from the weak-field Hall coefficient.", "definitions": "The Hall tensor R is that of E = (R B) × J, and is negative for electrons. Its mean is a third of its trace. The Hall density is 1/|eR|, from that mean, and counts the carriers only for a single round pocket. ρλ is the resistivity times an equal path, and its mean is that of the mean conductivity. The Hall mobility is the size of the mean R over the mean resistivity, so in an anisotropic metal it mixes directions. It's left out where the anisotropy is extreme, or puts it above the mobility for every choice of axes. The ballistic conductance is per area of the named plane. x lies along a, y in the plane of a and b, and z at right angles to both.", "tests": "Our tests, as shares of a Hall tensor's largest component (or of 0.5e-10 m³/C, if that is more), for assumed scattering: in the main method, finer meshes and sheets moved about 4,000 metals' tensors at 0 K by a median 0.3%, about one in 100 by over 10%, and the worst by 56%. Our own sum over the triangles stands in for the orbits where the usual sheets failed, where ρλ differs over tenfold between directions, or where the tensors at 0 and 295 K lie very far apart. In PBEsol, VASP with BoltzTraP2 repeated 131 cells of up to 8 atoms within a median 2.5% for equal paths and 5% for equal times, though a tenth were over about 20% off, and the worst 73%. The finer settings moved the mean transverse magnetoresistance at 100 T nm by a median 0.3% of itself and up to 20%, where it's over 0.001%. HSE06's k-mesh is twice as coarse as the others', and neither it nor the phonons' meshes were tested.", "lab_check": "Our Hall coefficients missed their lab check, which was fixed beforehand for equal paths. In 15 nonmagnetic compounds at room temperature, two of them silicides and none an aluminide, the main method's differed from the measured ones by a median 59%, with one sign wrong, and 5 of 14 elements' signs were wrong too. For equal times the compounds' differed by 57%, with no sign wrong. With the phonons' own scattering they differed by 39%, with no sign wrong, in the 14 that gave a value. Most of the measurements are of films or were read off figures, and three doubtful ones were left out. Other studies of three of our worst misses, which we looked for only afterwards, differ from those used by up to tenfold and lie nearer to ours, so these figures may overstate our errors up to twofold.", "series": ["The Ga–Ti system: Hall coefficients", "Crystals in P4/mmm with 1 Ti and 1 X in the primitive cell: Hall coefficients"], "with_the_phonons'_scattering": {"method": "The linearised Boltzmann equation was solved at 295 K, at each functional's own 0 K lattice and without spin–orbit coupling, with harmonic phonons and their couplings from density-functional perturbation theory. It leaves out thermal expansion, anharmonicity, defects and all other scattering. The mean free path is ρλ over the resistivity, averaged over three axes.", "by_method": {"r²SCAN": {"Hall_coefficient_1e-10_m3_C": {"field along a": -1.03, "field along c": -0.325, "mean": -0.796}, "resistivity_uohm_cm": {"along a": 11.8, "along c": 26.4, "mean": 14.4}, "mean_free_path_nm": 6.61, "Hall_mobility_cm2_V_s": 5.5, "cell_lengths_A": [2.795, 2.795, 3.952]}, "PBEsol": {"Hall_coefficient_1e-10_m3_C": {"field along a": -0.377, "field along c": -0.415, "mean": -0.39}, "resistivity_uohm_cm": {"along a": 12.3, "along c": 27.6, "mean": 15.1}, "mean_free_path_nm": 6.07, "Hall_mobility_cm2_V_s": 2.6, "cell_lengths_A": [2.778, 2.778, 3.916]}, "RPBE": {"Hall_coefficient_1e-10_m3_C": {"field along a": -0.79, "field along c": -0.627, "mean": -0.736}, "resistivity_uohm_cm": {"along a": 13.9, "along c": 31.0, "mean": 17.0}, "mean_free_path_nm": 5.6, "Hall_mobility_cm2_V_s": 4.3, "cell_lengths_A": [2.844, 2.844, 4.008]}}, "the_resistivity's_lab_check": "This method missed its lab check. At room temperature the main method differed from the measured phonon-limited resistivities of 10 compounds by a factor of 1.6 on average (7 too low). Studies of one compound can differ by 70%. It differed from 16 less certain values, most of which include defects' resistance, by a factor of 1.9 on average (15 too low)."}, "Hall_coefficient_at_295_K_for_assumed_scattering_1e-10_m3_C": {"r²SCAN": {"equal_mean_free_paths": {"field along a": -0.339, "field along c": -0.325, "mean": -0.334}, "equal_relaxation_times": {"field along a": -0.824, "field along c": -0.851, "mean": -0.833}}, "PBEsol": {"equal_mean_free_paths": {"field along a": -0.009, "field along c": -0.281, "mean": -0.1}, "equal_relaxation_times": {"field along a": -0.829, "field along c": -1.23, "mean": -0.963}}, "LAK": {"equal_mean_free_paths": {"field along a": -0.281, "field along c": -0.189, "mean": -0.25}, "equal_relaxation_times": {"field along a": -0.702, "field along c": -0.56, "mean": -0.654}}, "HSE06": {"equal_mean_free_paths": {"field along a": -0.583, "field along c": -0.184, "mean": -0.45}, "equal_relaxation_times": {"field along a": -0.771, "field along c": -0.357, "mean": -0.633}}, "r²SCAN with spin–orbit coupling": {"equal_mean_free_paths": {"field along a": -0.339, "field along c": -0.328, "mean": -0.335}, "equal_relaxation_times": {"field along a": -0.821, "field along c": -0.853, "mean": -0.832}}}, "its_mean_for_equal_paths": {"sign": "All 5 methods with a value have it negative, though they share that assumption.", "range_across_methods_1e-10_m3_C": 0.35, "as_percent_of_their_mean_size": 120.0}, "from_that_mean": {"r²SCAN": {"sign": "as of electrons", "Hall_density_1e22_per_cm3": 18.7, "Hall_density_per_atom": 2.88, "Hall_mobility_for_each_nm_of_path_cm2_V_s": 0.34}, "PBEsol": {"sign": "as of electrons", "Hall_density_1e22_per_cm3": 62.5, "Hall_density_per_atom": 9.65, "Hall_mobility_for_each_nm_of_path_cm2_V_s": 0.105}, "LAK": {"sign": "as of electrons", "Hall_density_1e22_per_cm3": 24.9, "Hall_density_per_atom": 3.85, "Hall_mobility_for_each_nm_of_path_cm2_V_s": 0.252}, "HSE06": {"sign": "as of electrons", "Hall_density_1e22_per_cm3": 13.9, "Hall_density_per_atom": 2.14, "Hall_mobility_for_each_nm_of_path_cm2_V_s": 0.443}, "r²SCAN with spin–orbit coupling": {"sign": "as of electrons", "Hall_density_1e22_per_cm3": 18.6, "Hall_density_per_atom": 2.88, "Hall_mobility_for_each_nm_of_path_cm2_V_s": 0.34}}, "by_band_in_r²SCAN_for_equal_paths": {"about": "The bands near the Fermi level, upwards in energy, but for those with next to no part. Two that a screw axis sticks together on a face of the zone count as one.", "bands": [{"percent_of_the_conductivity": 0.2, "part_of_the_mean_Hall_coefficient_1e-10_m3_C": 0.107}, {"percent_of_the_conductivity": 99.8, "part_of_the_mean_Hall_coefficient_1e-10_m3_C": -0.441}]}, "magnetoresistance": {"about": "The rise of the resistivity in a field, in % and to no finer than 0.001, for equal paths. It depends only on the field times the path. A mean is over fields and currents along x, y and z. These values have no lab check.", "transverse_mean": {"r²SCAN": {"100 T nm": 0.51, "1000 T nm": 19.0}, "PBEsol": {"100 T nm": 0.57, "1000 T nm": 20.0}, "LAK": {"100 T nm": 0.47, "1000 T nm": 18.0}, "HSE06": {"100 T nm": 0.45, "1000 T nm": 17.0}, "r²SCAN with spin–orbit coupling": {"100 T nm": 0.51, "1000 T nm": 19.0}}, "longitudinal_mean": {"r²SCAN": {"100 T nm": 0.29, "1000 T nm": 8.1}, "PBEsol": {"100 T nm": 0.31, "1000 T nm": 8.6}, "LAK": {"100 T nm": 0.29, "1000 T nm": 8.1}, "HSE06": {"100 T nm": 0.26, "1000 T nm": 8.3}, "r²SCAN with spin–orbit coupling": {"100 T nm": 0.29, "1000 T nm": 8.1}}, "in_r²SCAN_at_100_T_nm": {"field along x": {"current along x": 0.35, "current along y": 0.51, "current along z": 0.49}, "field along y": {"current along x": 0.51, "current along y": 0.35, "current along z": 0.49}, "field along z": {"current along x": 0.53, "current along y": 0.53, "current along z": 0.19}}}, "Fermi_surface": {"r²SCAN": {"rho_lambda_1e-16_ohm_m2": {"along a": 8.87, "along c": 12.6, "mean": 9.84}, "mean_speed_1e5_m_s": 5.13, "ballistic_conductance_1e15_S_m2": {"(001)": 0.613, "(100)": 0.764, "(110)": 0.83, "(101)": 0.745, "(111)": 0.816}}, "PBEsol": {"rho_lambda_1e-16_ohm_m2": {"along a": 8.6, "along c": 12.2, "mean": 9.53}, "mean_speed_1e5_m_s": 4.71, "ballistic_conductance_1e15_S_m2": {"(001)": 0.639, "(100)": 0.797, "(110)": 0.856, "(101)": 0.773, "(111)": 0.835}}, "LAK": {"rho_lambda_1e-16_ohm_m2": {"along a": 9.03, "along c": 12.5, "mean": 9.95}, "mean_speed_1e5_m_s": 5.26, "ballistic_conductance_1e15_S_m2": {"(001)": 0.612, "(100)": 0.751, "(110)": 0.817, "(101)": 0.736, "(111)": 0.806}}, "HSE06": {"rho_lambda_1e-16_ohm_m2": {"along a": 9.12, "along c": 13.2, "mean": 10.2}, "mean_speed_1e5_m_s": 6.41, "ballistic_conductance_1e15_S_m2": {"(001)": 0.582, "(100)": 0.731, "(110)": 0.809, "(101)": 0.718, "(111)": 0.797}}, "r²SCAN with spin–orbit coupling": {"rho_lambda_1e-16_ohm_m2": {"along a": 8.88, "along c": 12.6, "mean": 9.84}, "mean_speed_1e5_m_s": 5.13, "ballistic_conductance_1e15_S_m2": {"(001)": 0.612, "(100)": 0.763, "(110)": 0.83, "(101)": 0.745, "(111)": 0.815}}}, "at_0_K": {"Hall_coefficient_1e-10_m3_C": {"r²SCAN": {"equal_mean_free_paths": {"field along a": -0.414, "field along c": -0.39, "mean": -0.406}, "equal_relaxation_times": {"field along a": -0.869, "field along c": -0.9, "mean": -0.88}}}, "largest_change_of_a_component_with_finer_meshes_and_sheets_in_r²SCAN": {"equal_mean_free_paths": {"1e-10_m3_C": 0.008, "percent_of_the_largest_component": 2.0}, "equal_relaxation_times": {"1e-10_m3_C": 0.005, "percent_of_the_largest_component": 0.5}}}, "copper_calculated_likewise": {"Hall_coefficient_at_295_K_1e-10_m3_C": {"with_the_phonons'_scattering": {"r²SCAN": -0.399, "PBEsol": -0.389, "RPBE": -0.477}, "equal_mean_free_paths": {"r²SCAN": -0.357, "PBEsol": -0.358, "LAK": -0.35, "HSE06": -0.375}, "equal_relaxation_times": {"r²SCAN": -0.452, "PBEsol": -0.453, "LAK": -0.444, "HSE06": -0.472}}, "transverse_magnetoresistance_at_100_T_nm_percent": {"r²SCAN": 0.027, "PBEsol": 0.027, "LAK": 0.027, "HSE06": 0.028}}, "structure_in_r²SCAN": {"conventional_cell": {"lengths_A": [2.795, 2.795, 3.9524], "angles_deg": [90.0, 90.0, 90.0]}, "primitive_vectors_A": [[2.795, 0.0, 0.0], [0.0, 2.795, 0.0], [0.0, 0.0, 3.9524]], "fractional_sites": [["Ti", 0.0, 0.0, 0.0], ["Ga", 0.5, 0.5, 0.5]]}, "run_times": ["r²SCAN relaxation of the crystal, with a search for lower electronic states, in our DFT code (2 atoms): 79 s on 32 vCPUs (Intel Xeon).", "r²SCAN Fermi sheets at 295 K, with their orbits in a magnetic field, in our DFT code (2 atoms): 246 s on 16 vCPUs (AMD EPYC).", "r²SCAN Fermi sheets at 0 K, with their orbits in a magnetic field, in our DFT code, 2 runs (2 atoms): 21 to 30 s each on 16 vCPUs (AMD EPYC, Intel Xeon).", "PBEsol Fermi sheets at 295 K, with their orbits in a magnetic field, in our DFT code (2 atoms): 191 s on 16 vCPUs (AMD EPYC 9755).", "LAK Fermi sheets at 295 K, with their orbits in a magnetic field, in our DFT code (2 atoms): 80 s on 16 vCPUs (AMD EPYC).", "HSE06 Fermi sheets at 295 K, with their orbits in a magnetic field, in our DFT code (2 atoms): 27 s on 16 vCPUs (AMD EPYC).", "r²SCAN with spin–orbit coupling Fermi sheets at 295 K, with their orbits in a magnetic field, in our DFT code (2 atoms): 143 s on 16 vCPUs (Intel Xeon).", "r²SCAN phonons and their Hall coefficient, in our DFT code (2 atoms): 445 s on 32 vCPUs (AMD EPYC 9755).", "PBEsol relaxation of the crystal, with a search for lower electronic states, in our DFT code (2 atoms): 35 s on 32 vCPUs (AMD EPYC 9755).", "PBEsol phonons and their Hall coefficient, in our DFT code (2 atoms): 290 s on 32 vCPUs (AMD EPYC).", "RPBE relaxation of the crystal, with a search for lower electronic states, in our DFT code (2 atoms): 148 s on 32 vCPUs (Intel Xeon).", "RPBE phonons and their Hall coefficient, in our DFT code (2 atoms): 1,437 s on 32 vCPUs (Intel Xeon)."]}